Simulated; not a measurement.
{"material": "amorphous SiO₂/largely crystalline HfO₂ with an oxide layer of 75% Al and 25% Ca", "family": "dipole layers between amorphous silica and largely crystalline hafnia", "design": {"dopant": "Ca", "codopant": "Al", "share": 75}, "added_cations_1e14_per_cm2": {"Al": 5.44, "Ca": 1.81}, "method": "Learned potentials made this structure. NEP89 quenched the two films, and PET-MAD relaxed them, and then, with every mass set to 25 u, melted the middle of the stack at 5000 K, held it at 3200 K for 4.5 ps, cooled it to 1400 K in 9 ps and then to 100 K, and relaxed it. r²SCAN at 500 eV (PAW, Γ point, dipole correction) then relaxed it for up to 12 steps, towards 0.12 eV/Å. Atoms tagged 0 stayed where the potentials put them, and those tagged 2 moved as one body. The undoped stacks' and crystalline oxides' values were calculated beforehand in the DFT code, with the same PAW files. A threshold shift is the vacuum step of a blank, which is the same stack with a layer of HfO₂, less this stack's.", "check_against_measurements": "This method missed its check: for six elements, differences between mean shifts were 0.32 V off, where 0.25 was allowed and predicting no change gives 0.44. That supports a large change's direction, and not its size. The other quantities are unchecked. Measured with Al alone, in other stacks: +40 mV for each 10¹⁴/cm² (Suarez-Segovia et al., IEEE Electron Device Letters), and +0.12 V for 0.56 nm of its oxide (Zheng et al., IEEE Transactions on Electron Devices, 2022). No measured shift was compared for Ca.", "limits": "There is no silicon channel, gate metal or fixed charge, and the layer was put at the interface by hand. The potentials have no explicit long-range electrostatics. PET-MAD's energies favour large dipoles more than r²SCAN's do, so it probably exaggerates differences between layers. The slab's free faces can set its gap. The melt's height is fixed by an assumed volume for each oxide, which the added thickness mostly repeats.", "note": "This is one small glass. Its step scatters from glass to glass by 0.6 to 1.2 V, depending on the layer, so only the mean of many is a prediction. A state's shares are as the DFT code divides it among the atoms, and another division would give other shares.", "zero_of_the_shifts": "The blank only adds HfO₂ to HfO₂, which should shift nothing, yet its vacuum step lies 0.26 ± 0.05 V from that of the stack with no layer, for an unknown cause. So the zero of these shifts is unsure by about that much, and those from the blank were mostly more negative than the measured ones. This layer's mean shift is negative from the blank and positive from the stack with no layer, so the calculation doesn't show which way it moves a threshold.", "threshold_shift_of_all_cells_V": {"mean": -0.211, "standard_error": 0.076, "cells": 126, "mean_from_the_stack_with_no_layer": 0.06}, "r2SCAN": {"vacuum_step_hafnia_less_silica_eV": -2.614, "slab_gap_eV": 2.952, "highest_filled_state_shares": {"O": 0.94, "Si": 0.03, "Hf": 0.0, "Al": 0.0, "Ca": 0.02}, "lowest_empty_state_shares": {"O": 0.4, "Si": 0.0, "Hf": 0.6, "Al": 0.0, "Ca": 0.0}, "threshold_shift_V": 1.225, "largest_force_left_eV_per_angstrom": 0.109, "dopants": {"Al": {"effective_coordination_number": 4.22, "oxygen_bond_angstrom": 1.799, "share_of_its_oxygens_on_Si": 0.42, "share_of_its_oxygens_on_Hf": 0.42}, "Ca": {"effective_coordination_number": 3.79, "oxygen_bond_angstrom": 2.332, "share_of_its_oxygens_on_Si": 0.67, "share_of_its_oxygens_on_Hf": 0.33}}, "Si_O_Si_bridges": 41, "oxygens_on_one_Si": 14, "O_O_bonds": 0}, "structure_from_the_learned_potentials": {"cell_angstrom": [10.5, 10.5, 28.0], "elements": "O O O Si O O Si Si O O O O O O Si O O Si Si O O O Si O O Si Si Si Si O O O Si Si O O O O O O O O O Si O Si O O O O O O Si Si Si O Si O Si O Si O O Si O Si Si O O O O O O O Hf O O O Hf O O O Hf O O O O Hf Hf Hf O Hf Hf Hf O Hf Hf O Hf O Hf Hf O O O Hf Hf O O O O O Hf O O O Hf O O O Hf Hf O Hf O Hf Hf O O O O O O O O O Hf O O O O O O O Al O Al Al O O O O Al O Ca Al O Ca O Al O O O", "tags": "0010101110110011100001100000111101010111100011001100110001111111000011002121222112111212221121211121112122122111121222122221211111122211222212121111111111111111111", "positions_angstrom": [[1.993, 1.491, 8.613], [4.124, 2.274, 7.216], [2.652, 6.048, 10.946], [9.264, 4.665, 5.692], [8.871, 8.893, 9.728], [5.684, 2.677, 5.185], [5.041, 8.949, 8.901], [3.963, 1.545, 13.364], [8.111, 0.806, 10.016], [8.797, 4.752, 7.247], [7.542, 6.54, 10.747], [0.753, 7.979, 9.996], [2.145, 7.383, 7.677], [10.11, 0.345, 8.369], [6.752, 2.046, 13.396], [9.396, 7.866, 12.102], [3.098, 3.751, 9.48], [0.971, 0.713, 7.606], [4.201, 2.12, 5.611], [4.209, 0.537, 5.249], [8.827, 8.846, 5.702], [6.519, 0.572, 13.964], [8.708, 10.273, 8.94], [0.707, 1.694, 6.323], [6.186, 9.282, 5.681], [2.077, 8.446, 6.444], [9.853, 7.606, 6.012], [4.667, 9.713, 6.069], [5.097, 9.416, 11.787], [5.087, 6.11, 10.48], [7.364, 2.409, 11.934], [6.765, 4.975, 8.721], [0.854, 7.152, 8.641], [8.499, 2.142, 10.804], [7.365, 2.613, 7.316], [9.416, 6.726, 17.132], [4.688, 10.034, 7.658], [3.735, 8.089, 9.367], [1.052, 4.014, 11.195], [4.005, 8.176, 11.886], [6.461, 8.8, 12.376], [10.065, 7.369, 7.638], [2.804, 2.816, 5.038], [7.881, 3.848, 8.234], [5.384, 9.84, 10.22], [10.272, 0.424, 12.536], [1.689, 9.894, 7.048], [1.978, 3.761, 7.315], [1.0, 5.582, 9.051], [5.211, 2.621, 13.206], [3.549, 8.567, 5.768], [7.71, 10.076, 7.705], [4.126, 7.864, 15.699], [1.923, 4.788, 10.147], [2.926, 2.761, 8.184], [8.186, 3.61, 5.019], [1.425, 3.113, 5.929], [6.153, 7.719, 8.68], [10.023, 8.601, 10.846], [0.184, 10.008, 11.298], [6.46, 6.342, 9.599], [9.825, 1.878, 11.787], [3.644, 0.967, 14.869], [3.81, 7.112, 10.665], [9.304, 6.249, 5.276], [7.235, 2.443, 5.694], [7.643, 9.903, 6.094], [7.726, 0.898, 5.403], [8.561, 3.286, 9.637], [2.802, 2.75, 13.472], [0.268, 4.088, 5.359], [0.856, 7.983, 5.46], [8.324, 4.869, 22.928], [9.035, 3.231, 17.108], [1.779, 3.116, 22.552], [4.266, 1.21, 19.261], [8.321, 1.37, 22.924], [0.308, 10.117, 21.167], [9.694, 8.366, 21.454], [7.064, 8.556, 18.561], [1.36, 6.365, 17.704], [0.306, 3.118, 21.165], [0.265, 8.316, 17.657], [1.618, 8.387, 19.258], [7.423, 2.997, 14.533], [3.031, 10.124, 20.969], [9.815, 10.126, 17.914], [1.78, 10.117, 22.555], [1.78, 6.616, 22.548], [7.031, 6.616, 22.556], [7.418, 6.477, 13.699], [2.729, 2.803, 18.935], [4.446, 8.369, 21.451], [2.879, 9.978, 18.887], [3.074, 8.369, 22.921], [8.069, 10.178, 18.945], [5.309, 5.049, 17.27], [6.748, 5.097, 19.009], [7.027, 3.116, 22.553], [9.466, 8.165, 19.336], [10.433, 1.554, 17.521], [1.866, 10.111, 15.148], [0.631, 1.368, 22.981], [5.174, 7.065, 14.756], [3.074, 4.866, 22.919], [9.694, 1.367, 21.453], [2.97, 6.83, 18.851], [5.883, 8.371, 22.981], [5.556, 3.116, 21.163], [7.537, 8.956, 15.409], [9.403, 1.663, 19.328], [1.418, 1.49, 16.126], [7.94, 3.374, 18.926], [3.033, 6.618, 20.965], [4.184, 8.412, 19.324], [5.558, 6.619, 21.166], [4.441, 1.366, 21.453], [0.633, 4.87, 22.978], [1.628, 1.126, 18.914], [8.282, 10.117, 20.97], [7.029, 10.117, 22.553], [9.692, 4.867, 21.454], [8.324, 8.367, 22.926], [2.781, 3.007, 15.534], [0.633, 8.364, 22.979], [0.053, 4.944, 17.167], [7.983, 6.757, 18.657], [6.915, 1.405, 18.997], [2.796, 8.332, 14.916], [3.884, 4.887, 19.002], [4.372, 4.39, 15.584], [8.281, 6.617, 20.97], [0.308, 6.616, 21.159], [5.882, 4.867, 22.978], [1.08, 3.479, 18.11], [3.994, 6.836, 17.044], [4.445, 4.867, 21.449], [5.88, 1.366, 22.979], [3.027, 3.113, 20.966], [3.073, 1.369, 22.929], [2.059, 9.521, 17.134], [8.278, 3.121, 20.969], [9.394, 4.895, 19.161], [5.56, 10.118, 21.16], [6.924, 7.257, 15.183], [1.046, 0.629, 13.516], [6.142, 10.153, 15.41], [7.65, 2.268, 16.116], [9.053, 10.424, 13.423], [1.106, 4.216, 15.522], [8.947, 1.005, 16.012], [4.891, 9.212, 16.157], [5.48, 1.737, 17.903], [4.284, 0.249, 12.423], [0.641, 3.337, 13.072], [9.028, 9.946, 15.081], [3.872, 2.584, 17.309], [5.494, 5.076, 13.586], [6.461, 3.259, 17.329], [7.689, 7.472, 12.228], [6.811, 6.293, 16.724], [0.044, 9.165, 15.595], [6.338, 0.956, 16.554]]}, "structure_after_r2SCAN": {"cell_angstrom": [10.5, 10.5, 28.0], "elements": "O O O Si O O Si Si O O O O O O Si O O Si Si O O O Si O O Si Si Si Si O O O Si Si O O O O O O O O O Si O Si O O O O O O Si Si Si O Si O Si O Si O O Si O Si Si O O O O O O O Hf O O O Hf O O O Hf O O O O Hf Hf Hf O Hf Hf Hf O Hf Hf O Hf O Hf Hf O O O Hf Hf O O O O O Hf O O O Hf O O O Hf Hf O Hf O Hf Hf O O O O O O O O O Hf O O O O O O O Al O Al Al O O O O Al O Ca Al O Ca O Al O O O", "tags": "0010101110110011100001100000111101010111100011001100110001111111000011002121222112111212221121211121112122122111121222122221211111122211222212121111111111111111111", "positions_angstrom": [[1.993, 1.491, 8.613], [4.124, 2.274, 7.216], [2.773, 6.094, 10.921], [9.264, 4.665, 5.692], [8.923, 8.964, 9.774], [5.684, 2.677, 5.185], [5.103, 8.955, 8.861], [4.146, 1.763, 13.209], [8.133, 0.872, 10.003], [8.797, 4.752, 7.247], [7.698, 6.628, 10.691], [0.828, 8.017, 9.972], [2.145, 7.383, 7.677], [10.11, 0.345, 8.369], [6.918, 2.295, 13.274], [9.565, 7.994, 12.106], [3.127, 3.768, 9.472], [0.971, 0.713, 7.606], [4.201, 2.12, 5.611], [4.209, 0.537, 5.249], [8.827, 8.846, 5.702], [6.704, 0.818, 13.837], [8.705, 10.309, 8.936], [0.707, 1.694, 6.323], [6.186, 9.282, 5.681], [2.077, 8.446, 6.444], [9.853, 7.606, 6.012], [4.667, 9.713, 6.069], [5.219, 9.539, 11.713], [5.24, 6.214, 10.623], [7.542, 2.619, 11.827], [6.783, 4.97, 8.782], [0.854, 7.152, 8.641], [8.632, 2.22, 10.708], [7.365, 2.613, 7.316], [9.637, 7.058, 16.926], [4.688, 10.034, 7.658], [3.813, 8.086, 9.339], [1.125, 4.125, 11.226], [4.113, 8.302, 11.853], [6.6, 8.942, 12.292], [10.065, 7.369, 7.638], [2.804, 2.816, 5.038], [7.881, 3.848, 8.234], [5.471, 9.889, 10.136], [10.469, 0.59, 12.372], [1.689, 9.894, 7.048], [1.978, 3.761, 7.315], [1.029, 5.599, 9.074], [5.379, 2.853, 13.057], [3.549, 8.567, 5.768], [7.71, 10.076, 7.705], [4.339, 8.179, 15.525], [2.0, 4.838, 10.143], [2.926, 2.761, 8.184], [8.186, 3.61, 5.019], [1.425, 3.113, 5.929], [6.209, 7.716, 8.659], [10.151, 8.705, 10.818], [0.373, 10.101, 11.195], [6.557, 6.378, 9.61], [9.995, 1.994, 11.611], [3.863, 1.227, 14.736], [3.907, 7.183, 10.674], [9.304, 6.249, 5.276], [7.235, 2.443, 5.694], [7.643, 9.903, 6.094], [7.726, 0.898, 5.403], [8.709, 3.328, 9.539], [2.974, 2.971, 13.316], [0.268, 4.088, 5.359], [0.856, 7.983, 5.46], [8.563, 5.23, 22.718], [9.28, 3.554, 16.904], [2.019, 3.478, 22.342], [4.514, 1.573, 19.062], [8.561, 1.731, 22.713], [0.547, 10.479, 20.956], [9.934, 8.728, 21.243], [7.298, 8.904, 18.398], [1.579, 6.707, 17.533], [0.545, 3.48, 20.954], [0.49, 8.642, 17.472], [1.862, 8.748, 19.067], [7.623, 3.251, 14.376], [3.27, 10.486, 20.758], [10.07, 10.469, 17.764], [2.019, 10.479, 22.344], [2.02, 6.977, 22.337], [7.27, 6.978, 22.345], [7.604, 6.657, 13.59], [2.976, 3.168, 18.723], [4.686, 8.73, 21.24], [3.124, 10.33, 18.673], [3.314, 8.731, 22.71], [8.291, 10.54, 18.728], [5.523, 5.366, 17.063], [6.984, 5.42, 18.827], [7.266, 3.478, 22.342], [9.7, 8.498, 19.134], [10.687, 1.888, 17.332], [2.091, 10.41, 14.97], [0.871, 1.73, 22.77], [5.389, 7.39, 14.587], [3.314, 5.228, 22.708], [9.933, 1.729, 21.242], [3.197, 7.184, 18.654], [6.122, 8.732, 22.77], [5.796, 3.478, 20.952], [7.746, 9.226, 15.271], [9.651, 2.022, 19.132], [1.633, 1.829, 15.913], [8.183, 3.721, 18.727], [3.272, 6.98, 20.754], [4.417, 8.763, 19.117], [5.798, 6.98, 20.955], [4.681, 1.728, 21.242], [0.873, 5.231, 22.768], [1.885, 1.484, 18.698], [8.521, 10.479, 20.759], [7.269, 10.479, 22.342], [9.932, 5.229, 21.243], [8.564, 8.729, 22.716], [3.018, 3.346, 15.323], [0.873, 8.726, 22.768], [0.286, 5.282, 16.953], [8.207, 7.095, 18.457], [7.151, 1.783, 18.841], [3.004, 8.629, 14.744], [4.121, 5.224, 18.807], [4.597, 4.734, 15.361], [8.52, 6.979, 20.76], [0.548, 6.978, 20.948], [6.121, 5.229, 22.767], [1.33, 3.842, 17.913], [4.207, 7.148, 16.858], [4.685, 5.228, 21.238], [6.12, 1.728, 22.768], [3.267, 3.474, 20.755], [3.312, 1.73, 22.718], [2.289, 9.865, 16.947], [8.518, 3.482, 20.758], [9.636, 5.248, 18.964], [5.8, 10.48, 20.949], [7.135, 7.528, 15.017], [1.241, 0.86, 13.34], [6.356, 10.426, 15.292], [7.888, 2.562, 15.954], [9.252, 10.621, 13.274], [1.328, 4.54, 15.332], [9.173, 1.292, 15.849], [5.082, 9.523, 16.031], [5.728, 2.083, 17.719], [4.448, 0.424, 12.313], [0.693, 3.464, 13.078], [9.235, 10.215, 14.939], [4.127, 2.927, 17.1], [5.627, 5.432, 13.278], [6.701, 3.583, 17.118], [7.853, 7.636, 12.119], [7.023, 6.62, 16.572], [0.261, 9.468, 15.449], [6.605, 1.224, 16.437]]}, "run_times": ["melt and quench of 2 cells with the learned potential PET-MAD, 64 runs (163 atoms): 1,989 to 5,285 s each on 4 vCPUs (AMD EPYC, Intel Xeon).", "r²SCAN relaxation, 127 runs (163 atoms): 100 to 832 s each on 16 vCPUs (AMD EPYC, Intel Xeon).", "HSE06 single point, 4 runs (163 atoms): 403 to 799 s each on 16 vCPUs (AMD EPYC, Intel Xeon)."]}